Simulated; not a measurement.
{"formula": "LiCu2O2", "space_group": "Pnma", "property": "magnetic ground state among collinear orders", "method": {"name": "r²SCAN", "program": "dft", "known_error": "On insulators without a U in our tests, it told rightly whether a magnet has a net moment or is an antiferromagnet in 124 of 135, missed measured ordered moments by 0.4 μB on average, and gave an order to 9 of 22 that really have none. Its competing phases and elements may have used one too. Put on one zero, their energies agreed within 0.13 meV per atom in nine of ten, but about one magnetic run in fifty ended in another state."}, "notes": ["The moments are spins alone, and a site's is that within a sphere whose radius is about 0.4 of its atom's shortest bond.", "A label such as Cu1 counts that element's sites, in the structure's order."], "caution": "Some of these results are doubtful; see the notes after them.", "values": {"magnetic_order": "antiferromagnetic", "kind_of_order_is_decided_in_this_method": true, "net_moment_μB_per_formula_unit": 0.0, "site_moments_μB": {"Cu1": [0.61, -0.61], "Cu2": [0.04, -0.04, 0.0], "O1": [0.18, -0.18], "O2": [0.17, -0.17]}, "list_of_orders": [{"order": "the ground state's order (spins opposed in none of the Cu1–Cu1 pairs at 2.84 Å, all at 3.15 Å and half at 4.71 Å)", "energy_meV_per_magnetic_atom": -5.6}, {"order": "spins opposed in none of the Cu1–Cu1 pairs at 2.84 Å, none at 3.15 Å and half at 4.71 Å", "energy_meV_per_magnetic_atom": -5.6}, {"order": "spins opposed in none of the Cu1–Cu1 pairs at 2.84 Å, all at 3.15 Å and all at 4.71 Å", "energy_meV_per_magnetic_atom": -1.7}, {"order": "spins opposed in none of the Cu1–Cu1 pairs at 2.84 Å, none at 3.15 Å and all at 4.71 Å", "energy_meV_per_magnetic_atom": -1.0}, {"order": "parallel spins", "energy_meV_per_magnetic_atom": 0}, {"order": "spins opposed in all of the Cu1–Cu1 pairs at 2.84 Å, half at 3.15 Å and half at 4.71 Å", "energy_meV_per_magnetic_atom": 15.0}]}, "structure": {"cell": {"a": 5.672, "b": 2.845, "c": 12.394}, "sites": [["Li", "4c", 0.1303, 0.25, 0.0721], ["Cu", "4c", 0.123, 0.25, 0.4018], ["Cu", "4c", 0.1226, 0.25, 0.7564], ["O", "4c", 0.1153, 0.25, 0.6074], ["O", "4c", 0.1354, 0.25, 0.9066]], "relaxed_in": "r²SCAN", "starting_structure": "a calculated one from the Materials Project"}, "measured": ["The measured magnetic order is antiferromagnetic, in an incommensurate helix, at 12 K, by neutron diffraction and NMR, on a single crystal (Kobayashi et al., arXiv:0904.4016, 2009).", "The measured ordered moment of its Cu atoms is 0.85 ± 0.15 μB, the largest in an elliptical helix, the least 0.45 μB, at 12 K, by NMR and neutron diffraction, on a single crystal (Kobayashi et al., arXiv:0904.4016, 2009).", "A real order can be non-collinear, or repeat over a longer distance than any of the few arrangements that are calculated.", "An ordered moment that is measured by neutrons includes the orbital part, and in an antiferromagnet is lowered by zero-point fluctuations of the spins, while a calculated one is the spin within a sphere."], "ground_state": {"method": "r²SCAN", "program": "dft", "energy_above_hull_meV_per_atom": 0}, "notes_on_the_results": {"notes": ["By their coarse meshes of k-points, the list's energies can be several meV off.", "Spins are parallel out to 2.84 Å, and opposed in all of the Cu1–Cu1 pairs at 3.15 Å.", "This is the lowest state found from 11 collinear starts. The list's distances and energies, per magnetic atom, are from rougher runs with fewer k-points, on the structure relaxed from parallel spins. With the full k-points, and relaxed only where that promised a gain, this state lies 5.6 meV per magnetic atom below parallel spins. Relaxing this order promised next to no gain, so its structure is the one to which the parallel start relaxed. The list leaves out further states, from −0.9 up. The atoms that count as magnetic here are half of the Cu.", "Without a U, the gap in r²SCAN of a compound with moments on an open d shell can be several times too narrow."]}}